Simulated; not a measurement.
{"formula": "Sr2ZnUO6", "space_group": "P2_1/c", "property": "refractive index and optical absorption", "method": {"name": "r²SCAN with spin–orbit coupling, by independent particles, with the shift that would give HSE06's gap without the coupling, and without excitons, local fields or phonons", "program": "dft", "known_error": "In our tests it missed 15 measured gaps of compounds of Tl, Pb or Bi by 0.4 eV on average, mostly too low, and eight refractive indices were 4% too high."}, "notes": ["Each transition is smeared by 0.1 eV, which limits how well an onset is placed.", "The remaining notes are on the crystal's structure and ground state.", "Where empty 5f levels set the gap, that in r²SCAN can be far narrower than a hybrid functional's, and we haven't tested it against measurement.", "With spin–orbit coupling a gap in r²SCAN is usually too narrow, so it needn't be nearer the real one than the gap without."], "caution": "Some of these results are doubtful; see the notes after them.", "structure": {"cell": {"a": 5.797, "b": 5.835, "c": 10.01, "beta": 125.14}, "sites": [["Sr", "4e", 0.2407, 0.0356, 0.7484], ["Zn", "2a", 0, 0, 0], ["U", "2d", 0.5, 0, 0.5], ["O", "4e", 0.1769, 0.2097, 0.4618], ["O", "4e", 0.2496, 0.7161, 0.459], ["O", "4e", 0.3279, 0.0189, 0.252]], "relaxed_in": "r²SCAN", "starting_structure": "a calculated one from the Materials Project"}, "values": {"refractive_index_at_long_wavelengths": 2.0, "electronic_permittivity": 4.0, "refractive_index_at_589_nm": 2.05, "refractive_index_at_589_nm_by_polarisation": {"at 13° from c": 2.04, "along b": 2.04, "at 23° from a": 2.05}, "birefringence_at_long_wavelengths": 0.013, "birefringence_at_589_nm": 0.014, "abbe_number": 31, "onset_of_direct_absorption_at_1_per_μm_eV": 3.95, "onset_above_band_gap_eV": 0.57, "onset_of_direct_absorption_at_10_per_μm_eV": 4.94, "direct_absorption_at_589_nm_per_μm": 0, "efficiency_of_an_ideal_solar_cell_0.5_μm_thick_by_direct_absorption_percent": 0.7}, "ground_state": {"method": "r²SCAN", "program": "dft", "energy_above_hull_meV_per_atom": 35, "magnetic_order": "none"}, "notes_on_the_results": {"notes": ["Every transition is moved up by 1.67 eV, which without the coupling would make the least direct gap 3.66 eV, as in HSE06. The coupling narrows r²SCAN's least direct gap by 0.25 eV, to 1.73 eV, which the shift makes 3.41 eV. It narrows r²SCAN's band gap by 0.27 eV, and the same change turns the 3.66 eV in HSE06 into 3.38 eV.", "Direct absorption that is under 1 per μm, but can still matter in a thick piece, begins at the least direct gap of 3.41 eV.", "Some polarisation reaches 1 per μm at 3.70 eV, and at 4.00 eV all of them do, a spread of 0.30 eV. The first polarisation lies at 55° from c and the last at 13° from c, 43° apart. In between, the strongest absorption falls back to 0.89 per μm, at 3.85 eV.", "Up to 10 eV, the mean ε₂, smoothed, has peaks of 3.3 at 5.8 eV and 4.7 at 7.8 eV.", "Without the coupling, by the same functional and shift, absorption would reach 1 per μm at 4.56 eV, which is 0.90 eV above its band gap of 3.66 eV; the index at 589 nm would be 2.05; the Abbe number would be 31.7; a film's efficiency would be 0.1%.", "With an empty 5f shell, the real absorption can begin far under HSE06's gap. UO₃'s begins about 1 eV under it (Wei et al., Chem. Sci. 16, 6744, 2025), and uranyl salts absorb from 2.5 eV (Skrodzki et al., Sci. Rep. 8, 11629, 2018), though our HSE06 gives UO₂F₂ a gap of 5.0 eV. r²SCAN misplaces the f levels of uranium, so the transitions from or to them are unreliable."]}, "run_times": {"this_property": ["r²SCAN single point (20 atoms, 36 k-points): 16 s on 4 vCPUs (AMD EPYC).", "HSE06 single point with band energies (20 atoms, 36 k-points, bands at 8 k-points): 3.9 min on 16 vCPUs (AMD EPYC).", "r²SCAN+SOC single point with band energies (20 atoms, 36 k-points, with a search for the band edges over many further k-points): 6.8 min on 16 vCPUs (AMD EPYC).", "r²SCAN+SOC single point with independent-particle optics (20 atoms, 32 k-points, 864-point k-mesh for the optics, 208 empty bands): 31 min on 32 vCPUs (AMD EPYC).", "r²SCAN single point with independent-particle optics (20 atoms, 32 k-points, 864-point k-mesh for the optics, 104 empty bands): 3.8 min on 16 vCPUs (AMD EPYC).", "r²SCAN single point with independent-particle optics (20 atoms, 75 k-points, 104 empty bands): 11 min on 4 vCPUs (AMD EPYC).", "Together these used 21 vCPU-hours."]}}